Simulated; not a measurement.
{"formula": "Nb2V3Si4", "space_group": "P2_1/c", "property": "magnetic ground state among collinear orders", "method": {"name": "r²SCAN", "program": "dft", "known_error": "On metals of V to Ni other than oxides and halides in our tests, it told rightly whether a magnet has a net moment or is an antiferromagnet in 82 of 96, made strong magnets' net moments 14% too large on average, and gave moments to 13 of 22 that have no magnetic order. Its competing phases and elements may have used any of our builds. Put on one zero, their energies agreed within 0.13 meV per atom in nine of ten, but about one magnetic run in fifty ended in another state."}, "notes": ["The moments are spins alone, and a site's is that within a sphere whose radius is about 0.4 of its atom's shortest bond.", "A label such as V1 counts that element's sites, in the structure's order.", "Plain r²SCAN's moments in the antiferromagnetic metals that we tested were about right where the measured ones are large, but 1 to 2 μB too high where those are about 2 μB or less. Plain r²SCAN also gives moments, small or large, to many metals that have no magnetic order."], "structure": {"cell": {"a": 6.459, "b": 6.471, "c": 6.372, "beta": 109.54}, "sites": [["Nb", "4e", 0.3098, 0.1706, 0.44], ["V", "2a", 0, 0, 0], ["V", "4e", 0.2479, 0.6724, 0.2539], ["Si", "4e", 0.005, 0.1295, 0.6318], ["Si", "4e", 0.4234, 0.5407, 0.6458]], "relaxed_in": "r²SCAN", "starting_structure": "a calculated one from the Alexandria database"}, "values": {"magnetic_order": "antiferromagnetic", "kind_of_order_is_decided_in_this_method": false, "net_moment_μB_per_formula_unit": 0.0, "site_moments_μB": {"V1": [0.24, -0.24], "V2": [0.03, -0.03]}}, "ground_state": {"method": "r²SCAN", "program": "dft", "energy_above_hull_meV_per_atom": 0}, "notes_on_the_results": {"notes": ["The magnetic order is undecided, since the lowest states are too close to rank with confidence. The values are for one of them. Spins are opposed in all of the V1–V1 pairs at 4.54 Å and in none at 6.37 Å. The spins form alternating (1 0 −2) layers, 3.1 Å apart. Only some starts reach its moments, and DFT often gives such a metal moments that the real one lacks, so this one's may not be real.", "This is the lowest state found from 12 collinear starts. With the two compared states relaxed and with the full k-points, this state lies 0.4 meV per magnetic atom below the state without moments. The atoms that count as magnetic here are 1/3 of the V."]}}